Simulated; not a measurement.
{"formula": "C15H17ClCuN2O2", "space_group": "P-1", "property": "magnetic ground state among collinear orders", "method": {"name": "r²SCAN+rVV10", "program": "dft", "known_error": "On insulators without a U in our tests, it told rightly whether a magnet has a net moment or is an antiferromagnet in 124 of 135, missed measured ordered moments by 0.4 μB on average, and gave an order to 9 of 22 that really have none. Its competing phases and elements may have used any of our builds. Put on one zero, their energies agreed within 0.13 meV per atom in nine of ten, but about one magnetic run in fifty ended in another state."}, "notes": ["The moments are spins alone, and a site's is that within a sphere whose radius is about 0.4 of its atom's shortest bond.", "A label such as N1 counts that element's sites, in the structure's order.", "r²SCAN binds monovalent Cu in oxides too weakly against divalent Cu and the metal, by about 0.1 eV for each Cu atom in our test against measurement. So it makes Cu₂O unstable against CuO and Cu, though the real one is stable. r²SCAN binds monovalent Cu in halides too weakly against divalent Cu and the metal, by 0.3 to 0.5 eV for each Cu atom in our tests against measurement. So it makes the real CuCl, CuBr and CuI unstable, and halides with less Cu too stable.", "Without a U, the gap in r²SCAN+rVV10 of a compound with moments on an open d shell can be several times too narrow."], "caution": "Some of these results are doubtful; see the notes after them.", "values": {"magnetic_order": "antiferromagnetic", "kind_of_order_is_decided_in_this_method": false, "net_moment_μB_per_formula_unit": 0.0, "site_moments_μB": {"N1": [0.06, -0.06], "N2": [0.06, -0.06], "Cu": [0.62, -0.62], "O1": [0.07, -0.07], "Cl": [0.07, -0.07]}, "list_of_orders": [{"order": "spins opposed in all of the Cu–Cu pairs at 4.20 Å, all at 6.52 Å and all at 8.92 Å", "energy_meV_per_magnetic_atom": -0.4}, {"order": "the ground state's order (spins opposed in all of the Cu–Cu pairs at 4.20 Å, all at 6.52 Å and none at 8.92 Å)", "energy_meV_per_magnetic_atom": -0.4}, {"order": "spins opposed in none of the Cu–Cu pairs at 4.20 Å, all at 6.52 Å and all at 8.92 Å", "energy_meV_per_magnetic_atom": -0.4}, {"order": "spins opposed in all of the Cu–Cu pairs at 4.20 Å, none at 6.52 Å and all at 8.92 Å", "energy_meV_per_magnetic_atom": -0.3}, {"order": "parallel spins", "energy_meV_per_magnetic_atom": 0}]}, "structure": {"cell": {"a": 7.039, "b": 8.918, "c": 11.661, "alpha": 101.93, "beta": 101.07, "gamma": 92.8}, "sites": [["N", "2i", 0.1163, 0.3531, 0.2473], ["N", "2i", 0.1943, 0.3565, 0.0385], ["H", "2i", 0.0422, 0.2631, 0.5019], ["H", "2i", 0.0086, 0.155, -0.0023], ["H", "2i", 0.084, -0.001, 0.3854], ["H", "2i", 0.0736, 0.4861, 0.404], ["H", "2i", 0.14, 0.9699, 0.1806], ["H", "2i", 0.2514, 0.2616, 0.8734], ["H", "2i", 0.2587, 0.1273, 0.0325], ["H", "2i", 0.2809, -0.0226, 0.6085], ["H", "2i", 0.2897, 0.6291, 0.5634], ["H", "2i", 0.3318, 0.3837, 0.7363], ["H", "2i", 0.3526, 0.8971, 1], ["H", "2i", 0.418, 0.8757, 0.7981], ["H", "2i", 0.3892, 0.1528, 0.5889], ["H", "2i", 0.4369, 0.8198, 0.2105], ["H", "2i", 0.4678, 0.5016, 0.5941], ["H", "2i", 0.4699, 0.2972, 0.3749], ["H", "2i", 0.5326, -0.0015, 0.608], ["Cu", "2i", 0.1798, 0.5234, 0.17], ["C", "2i", 0.0692, 0.2453, 0.4117], ["C", "2i", 0.0901, 0.0996, 0.3472], ["C", "2i", 0.0842, 0.369, 0.3586], ["C", "2i", 0.1208, 0.0826, 0.2315], ["C", "2i", 0.13, 0.212, 0.1831], ["C", "2i", 0.1486, 0.2036, 0.0564], ["C", "2i", 0.2431, 0.3672, 0.9389], ["C", "2i", 0.2895, 0.508, 0.906], ["C", "2i", 0.2938, 0.655, 0.9835], ["C", "2i", 0.3355, 0.498, 0.7923], ["C", "2i", 0.3443, 0.785, 0.9403], ["C", "2i", 0.3803, 0.6267, 0.7505], ["C", "2i", 0.3829, 0.7714, 0.8272], ["C", "2i", 0.4112, 0.0583, 0.6357], ["C", "2i", 0.4193, 0.6138, 0.6272], ["O", "2i", 0.254, 0.6767, 0.0904], ["O", "2i", 0.4438, 0.1112, 0.7619], ["Cl", "2i", 0.1674, 0.7141, 0.3272]], "relaxed_in": "r²SCAN+rVV10", "starting_structure": "a measured one from the Crystallography Open Database"}, "ground_state": {"method": "r²SCAN+rVV10", "program": "dft", "energy_above_hull_meV_per_atom": 193}, "notes_on_the_results": {"notes": ["By their coarse meshes of k-points, the list's energies can be several meV off.", "The lowest orders that were compared lie within 1 meV per magnetic atom of each other, so in this method the crystal would order only below about 10 K, if at all, unless other pairs of spins couple more strongly.", "Its volume ends 8% smaller than in the measured structure from which it began. The calculation leaves out thermal and zero-point expansion.", "The magnetic order is undecided, since the lowest states are too close to rank with confidence. One of them has a net moment of 1.0 μB per formula unit, and the values are for another. Spins are opposed in all of the Cu–Cu pairs at 4.20 Å. The spins form alternating (001) layers, 3.8 to 7.4 Å apart.", "This is the lowest state found from 17 collinear starts. The list's distances and energies, per Cu, are from rougher runs with fewer k-points, on the structure relaxed from parallel spins. With the full k-points, and relaxed only where that promised a gain, this state lies 0.4 meV per Cu below parallel spins. Relaxing this order promised next to no gain, so its structure is the one to which the parallel start relaxed. In the rougher runs, an opposed order at −0.4 meV per Cu has a gap in r²SCAN+rVV10 that is 0.05 eV wider than parallel spins'. The list leaves out further states, from −0.3 up."]}}